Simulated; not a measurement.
{"formula": "SrMgPd2Ga", "space_group": "I-4m2", "property": "relaxed structure and formation energy", "method": {"name": "r²SCAN", "program": "dft", "known_error": "On alloys and other crystals with few anions or none in our tests, it missed measured formation enthalpies by 0.05 eV per atom and volumes by 1.5% on average. Its competing phases and elements may have used any of our builds. Put on one zero, their energies agreed within 0.13 meV per atom in nine of ten, but about one magnetic run in fifty ended in another state."}, "notes": ["A learned potential took the relaxation's first steps, and DFT finished it. No distortion of lower symmetry was looked for, except any that an order of spins or orbitals brings, so the crystal may be unstable against one.", "The hull is built from a list of measured and predicted phases of these elements, in the same method. Most of those were relaxed by a learned potential and then loosely by DFT, which in a few left the potential's cell as it was.", "In our tests the cohesive energies of 22 transition metals missed by 0.4 eV per atom on average, and a compound carries its elements' errors in proportion.", "The states at the Fermi level are averaged over about 0.1 eV.", "Our list of phases has no other structure of this formula, so none was compared."], "structure": {"cell": {"a": 4.277, "c": 11.422}, "sites": [["Sr", "2a", 0, 0, 0], ["Mg", "2c", 0, 0.5, 0.25], ["Pd", "4e", 0, 0, 0.3804], ["Ga", "2d", 0, 0.5, 0.75]], "relaxed_in": "r²SCAN", "before_relaxation": {"source": "a calculated one from the Alexandria database", "space_group": "I-4m2", "cell": {"a": 4.3, "c": 11.581}, "sites": [["Sr", "2a", 0, 0, 0], ["Mg", "2c", 0, 0.5, 0.25], ["Pd", "4e", 0, 0, 0.3809], ["Ga", "2d", 0, 0.5, 0.75]]}}, "values": {"formation_energy_eV_per_atom": -0.654, "energy_above_hull_meV_per_atom": 65, "cohesive_energy_eV_per_atom": 3.56, "band_gap_eV": 0.0, "states_at_fermi_level_per_eV_per_atom": 0.43, "unenhanced_sommerfeld_coefficient_mJ_per_K2_per_mol_of_atoms": 1.02, "density_g_per_cm3": 6.27, "volume_Å3_per_atom": 20.9, "magnetic_order": "none", "dimensions_of_bonding": 3, "is_polar": false, "nearest_neighbours_Å": {"Mg–Pd": 2.61, "Pd–Ga": 2.61, "Sr–Pd": 3.32}, "neighbours": {"Sr": "8 Pd at 3.32 Å, 4 Mg at 3.57 Å and 4 Ga at 3.57 Å", "Mg": "4 Pd at 2.61 Å, 4 Ga at 3.02 Å and 4 Sr at 3.57 Å [distorted cuboctahedron]", "Pd": "2 Mg at 2.61 Å, 2 Ga at 2.61 Å, 1 Pd at 2.73 Å and 4 Sr at 3.32 Å", "Ga": "4 Pd at 2.61 Å, 4 Mg at 3.02 Å and 4 Sr at 3.57 Å [distorted cuboctahedron]"}, "lowest_mixture_of_other_formulas": [{"formula": "SrPdGa", "space_group": "P2_1/c", "share_of_atoms": 0.6, "formation_energy_eV_per_atom": -0.72, "structure_is_by_analogy": true}, {"formula": "MgPd", "space_group": "Pm-3m", "share_of_atoms": 0.4, "formation_energy_eV_per_atom": -0.717, "structure_is_from": "the Materials Project"}], "energy_above_that_mixture_meV_per_atom": 65}, "notes_on_the_results": {"notes": ["The formation energy is relative to fcc Sr (ferromagnetic in r²SCAN, unlike the real metal; the moments lower that metal by about 8 meV per Sr atom), hcp Mg, fcc Pd (ferromagnetic in r²SCAN, unlike the real metal; the moments lower that metal by about 10 meV per Pd atom) and α-Ga.", "No lower state came from starting with parallel spins."]}, "run_times": {"relaxation_and_ground_state": ["The learned potential PET-MAD, first guess at the structure, which DFT may not use (5 atoms): 10 s on 4 vCPUs (AMD EPYC).", "r²SCAN single point, 5 runs (5 atoms): from 8 s (288 k-points, light settings) to 14 s (864 k-points) on 4 vCPUs (AMD EPYC), summing to 51 s.", "r²SCAN relaxation (5 atoms, 400 k-points, 4 steps): 14 s on 4 vCPUs (AMD EPYC).", "r²SCAN single point with band energies (5 atoms, 512 k-points, bands at 184 k-points): 20 s on 4 vCPUs (AMD EPYC).", "Together these used 6.3 vCPU-minutes."]}}